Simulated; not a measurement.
{"material": "amorphous Ti₂Y₂O₇ on monolayer MoS₂", "family": "amorphous insulators on monolayer channels", "design": {"channel": "MoS2", "host": "Y", "guest": "Ti", "share": 0.5, "nitrogen": 0}, "what": "one cell of amorphous Ti₂Y₂O₇", "formula": "Ti18Y18O63", "method": "Quenched from the melt with the learned potential PET-MAD, which also gave the vibrations, and relaxed with its cell in r²SCAN (our DFT code). The gap with vibrations is from one snapshot, so its difference from the gap at rest is noisy. A gap is at Γ. It passes over one filled level for every 20 anions, and up to as many empty ones that are spread over fewer than ten atoms. The optical permittivity is from r²SCAN in VASP.", "check_against_measurements": {"summary": "This method failed its check, against 20 barriers for holes by photoemission on MoS₂ and WS₂ of one or more layers. A change of insulator was 1.31 eV off (root mean square), where 0.5 was allowed and predicting no change gives 1.28. The values were 1.0 eV off, and the worst, one each of TiO₂ and ZnO, 2.5 eV. Three changes of channel on silica were 0.95 eV off, against 0.57. Six conduction edges by internal photoemission were from 0.4 eV too low to 1.4 eV too high. These figures are from before hydrogen was tethered to the anions in the melt. The channel's gap, which the barrier for electrons subtracts, is unchecked, as are the density, the permittivity and the bonds.", "properties": {}}, "caveats": ["By our own rule, a cell is partly crystallised if its cations' strongest Bragg peak is over half a perfect crystal's. Glassy ones have 0.15 to 0.4 of it, and some lie between.", "The hybrid's gaps of these glasses can miss those of real films by about 2 eV either way. Silica's is 9.9 eV against a measured 8.9 (Afanas'ev and Stesmans, 2000)."], "quench_ps": 13.8, "partly_crystallised": false, "density_g_cm3": 4.31, "optical_permittivity_zz": 4.113, "gap_ev": {"r2scan": 3.654, "hse06": 4.744, "dielectric_dependent_pbe0": 5.447, "dielectric_dependent_pbe0_with_vibrations": 5.186}, "cations": {"Ti": {"anions_around": 5.278, "median_bond_angstrom": 1.926}, "Y": {"anions_around": 6.889, "median_bond_angstrom": 2.334}}, "largest_force_left_ev_angstrom": 0.031, "structure_from_learned_potential": {"lattice_angstrom": [[11.027, 0.0, 0.0], [0.0, 11.027, 0.0], [0.0, 0.0, 11.027]], "sites_fractional": [["O", 0.4051, 0.1349, 0.0161], ["Ti", 0.5529, 0.4851, 0.9219], ["Ti", 0.9774, 0.5172, 0.962], ["O", 0.1227, 0.7995, 0.8438], ["O", 0.063, 0.6566, 0.0823], ["O", 0.0233, 0.103, 0.7594], ["O", 0.9149, 0.3835, 0.8859], ["Ti", 0.3663, 0.5036, 0.2832], ["O", 0.8642, 0.5485, 0.6228], ["O", 0.0999, 0.5556, 0.8597], ["Y", 0.571, 0.8073, 0.7632], ["O", 0.6126, 0.6454, 0.9043], ["O", 0.2614, 0.841, 0.4164], ["O", 0.2491, 0.2407, 0.8439], ["O", 0.8267, 0.2553, 0.5122], ["Ti", 0.7692, 0.6316, 0.5107], ["O", 0.4755, 0.3618, 0.3625], ["O", 0.7049, 0.9946, 0.1817], ["Y", 0.5993, 0.1263, 0.6783], ["O", 0.0947, 0.619, 0.3651], ["O", 0.0278, 0.3457, 0.4045], ["Ti", 0.593, 0.8837, 0.4827], ["O", 0.7445, 0.7282, 0.1329], ["O", 0.9653, 0.9085, 0.9984], ["Y", 0.3476, 0.8519, 0.2194], ["O", 0.8999, 0.1505, 0.9952], ["O", 0.2112, 0.0001, 0.8841], ["O", 0.8503, 0.4969, 0.3511], ["Y", 0.2532, 0.5597, 0.005], ["Y", 0.3065, 0.209, 0.1874], ["Ti", 0.0956, 0.8103, 0.0337], ["Y", 0.0398, 0.4952, 0.2357], ["O", 0.4894, 0.9125, 0.0939], ["O", 0.6478, 0.0939, 0.9358], ["O", 0.7509, 0.937, 0.4217], ["O", 0.3511, 0.389, 0.6019], ["O", 0.5262, 0.8402, 0.3474], ["Ti", 0.7517, 0.5729, 0.2316], ["O", 0.5847, 0.2967, 0.5799], ["O", 0.862, 0.5122, 0.1132], ["O", 0.7706, 0.2034, 0.7556], ["Y", 0.0176, 0.186, 0.5652], ["Ti", 0.7524, 0.7159, 0.9665], ["O", 0.4677, 0.8679, 0.5945], ["Y", 0.9811, 0.0497, 0.1519], ["Y", 0.0037, 0.6708, 0.7188], ["Ti", 0.5669, 0.3547, 0.2017], ["O", 0.8883, 0.1665, 0.2928], ["Y", 0.069, 0.2471, 0.9321], ["Y", 0.6803, 0.1219, 0.3373], ["O", 0.5959, 0.5275, 0.2326], ["Ti", 0.2668, 0.2668, 0.6741], ["O", 0.1566, 0.6355, 0.6045], ["O", 0.916, 0.7546, 0.5204], ["Y", 0.8363, 0.0138, 0.8533], ["Y", 0.0669, 0.8059, 0.3798], ["O", 0.7093, 0.3164, 0.2866], ["O", 0.8777, 0.6445, 0.8885], ["O", 0.1008, 0.4221, 0.0517], ["O", 0.3782, 0.562, 0.4498], ["Y", 0.1701, 0.4715, 0.4989], ["Ti", 0.4984, 0.4194, 0.5124], ["O", 0.5425, 0.1782, 0.196], ["Y", 0.7552, 0.3841, 0.6559], ["O", 0.1405, 0.8846, 0.1777], ["Ti", 0.3011, 0.8335, 0.8504], ["O", 0.7201, 0.8537, 0.8947], ["Y", 0.7524, 0.2754, 0.9411], ["Ti", 0.7596, 0.8529, 0.2592], ["O", 0.7467, 0.7007, 0.3524], ["Ti", 0.5594, 0.0507, 0.073], ["Ti", 0.8567, 0.9019, 0.571], ["Ti", 0.0982, 0.9503, 0.7538], ["O", 0.1334, 0.1676, 0.105], ["O", 0.621, 0.3845, 0.0434], ["O", 0.2791, 0.7732, 0.0041], ["O", 0.3279, 0.6327, 0.1923], ["Ti", 0.3465, 0.0976, 0.8686], ["O", 0.5518, 0.0567, 0.4845], ["O", 0.4035, 0.3933, 0.1485], ["Y", 0.3237, 0.7234, 0.5658], ["O", 0.6821, 0.7541, 0.5853], ["O", 0.4359, 0.9416, 0.8436], ["O", 0.7198, 0.9669, 0.6699], ["O", 0.2225, 0.9075, 0.6584], ["Ti", 0.8671, 0.3159, 0.3663], ["O", 0.6404, 0.5184, 0.5323], ["O", 0.1156, 0.3397, 0.6553], ["O", 0.398, 0.4825, 0.9006], ["O", 0.9823, 0.9899, 0.5145], ["O", 0.3297, 0.051, 0.2979], ["O", 0.6355, 0.4032, 0.8109], ["O", 0.4025, 0.1431, 0.7097], ["Y", 0.3401, 0.0172, 0.4924], ["O", 0.2168, 0.16, 0.5507], ["O", 0.2291, 0.4158, 0.3017], ["O", 0.9159, 0.8759, 0.2586], ["O", 0.3825, 0.7182, 0.7678], ["O", 0.9397, 0.8753, 0.7266]]}, "structure_after_r2scan": {"lattice_angstrom": [[10.989, 0.151, -0.155], [0.151, 11.072, -0.073], [-0.155, -0.073, 10.991]], "sites_fractional": [["O", 0.4034, 0.1385, 0.0141], ["Ti", 0.5516, 0.489, 0.9158], ["Ti", 0.9786, 0.5154, 0.9582], ["O", 0.1295, 0.7972, 0.8444], ["O", 0.0653, 0.6546, 0.0784], ["O", 0.0233, 0.1011, 0.7588], ["O", 0.9098, 0.3825, 0.8828], ["Ti", 0.3616, 0.5039, 0.2893], ["O", 0.87, 0.5447, 0.6212], ["O", 0.1007, 0.548, 0.8592], ["Y", 0.5738, 0.8089, 0.76], ["O", 0.6169, 0.645, 0.9008], ["O", 0.2609, 0.8415, 0.4153], ["O", 0.2446, 0.2364, 0.8397], ["O", 0.8308, 0.2609, 0.5141], ["Ti", 0.7732, 0.6245, 0.506], ["O", 0.4813, 0.37, 0.36], ["O", 0.7029, 0.0008, 0.1857], ["Y", 0.5994, 0.1296, 0.6774], ["O", 0.0912, 0.6179, 0.3649], ["O", 0.0255, 0.3527, 0.3965], ["Ti", 0.5937, 0.882, 0.4811], ["O", 0.7407, 0.7352, 0.1318], ["O", 0.9679, 0.9089, 0.9965], ["Y", 0.3471, 0.8518, 0.2194], ["O", 0.901, 0.1503, 0.9973], ["O", 0.2141, 0.9966, 0.8845], ["O", 0.8396, 0.5027, 0.3561], ["Y", 0.2549, 0.5508, 0.0148], ["Y", 0.3076, 0.2102, 0.1891], ["Ti", 0.0981, 0.8069, 0.0329], ["Y", 0.0359, 0.493, 0.236], ["O", 0.4875, 0.9189, 0.0979], ["O", 0.6474, 0.0957, 0.9378], ["O", 0.7496, 0.9387, 0.4218], ["O", 0.352, 0.3814, 0.5978], ["O", 0.5191, 0.8397, 0.348], ["Ti", 0.7476, 0.5808, 0.2286], ["O", 0.5919, 0.2957, 0.5747], ["O", 0.8592, 0.5185, 0.1115], ["O", 0.771, 0.2012, 0.7582], ["Y", 0.0178, 0.1789, 0.5642], ["Ti", 0.7548, 0.7151, 0.9661], ["O", 0.4691, 0.8696, 0.5924], ["Y", 0.9862, 0.0495, 0.154], ["Y", 0.0065, 0.6695, 0.7191], ["Ti", 0.564, 0.3597, 0.1971], ["O", 0.8923, 0.1646, 0.3001], ["Y", 0.0671, 0.2421, 0.9317], ["Y", 0.6779, 0.1266, 0.3431], ["O", 0.595, 0.5312, 0.2262], ["Ti", 0.2662, 0.2654, 0.6717], ["O", 0.1593, 0.6377, 0.6053], ["O", 0.9165, 0.7491, 0.5215], ["Y", 0.8361, 0.0117, 0.8547], ["Y", 0.0665, 0.8048, 0.3853], ["O", 0.7104, 0.3162, 0.2789], ["O", 0.8806, 0.6455, 0.8852], ["O", 0.0998, 0.4188, 0.053], ["O", 0.3776, 0.5611, 0.4565], ["Y", 0.169, 0.4712, 0.5006], ["Ti", 0.5009, 0.4215, 0.5149], ["O", 0.5373, 0.1832, 0.1979], ["Y", 0.7618, 0.3841, 0.6629], ["O", 0.1409, 0.8839, 0.1769], ["Ti", 0.3066, 0.8299, 0.8586], ["O", 0.722, 0.853, 0.8954], ["Y", 0.7504, 0.274, 0.9431], ["Ti", 0.7618, 0.8577, 0.2595], ["O", 0.7439, 0.7073, 0.3505], ["Ti", 0.5582, 0.0537, 0.0743], ["Ti", 0.8549, 0.8965, 0.5739], ["Ti", 0.0997, 0.9472, 0.7527], ["O", 0.1345, 0.1653, 0.1052], ["O", 0.614, 0.3857, 0.0388], ["O", 0.2847, 0.768, 0.0099], ["O", 0.3222, 0.6335, 0.2008], ["Ti", 0.3471, 0.0941, 0.8659], ["O", 0.5509, 0.0565, 0.4839], ["O", 0.3957, 0.4, 0.1461], ["Y", 0.3238, 0.7254, 0.5681], ["O", 0.6875, 0.755, 0.5821], ["O", 0.4382, 0.9392, 0.8467], ["O", 0.7201, 0.9668, 0.6714], ["O", 0.22, 0.9066, 0.6546], ["Ti", 0.866, 0.3174, 0.3663], ["O", 0.6408, 0.5199, 0.537], ["O", 0.1131, 0.3392, 0.6486], ["O", 0.3955, 0.4896, 0.8959], ["O", 0.9803, 0.983, 0.5202], ["O", 0.3275, 0.0521, 0.2973], ["O", 0.6293, 0.401, 0.8058], ["O", 0.4029, 0.1401, 0.709], ["Y", 0.3412, 0.0153, 0.4908], ["O", 0.2149, 0.1571, 0.5484], ["O", 0.2282, 0.4142, 0.305], ["O", 0.9182, 0.8793, 0.2593], ["O", 0.3892, 0.7207, 0.7673], ["O", 0.9405, 0.8722, 0.7295]]}, "run_times": ["r²SCAN and HSE06 on the channel in our DFT code, 2 runs (3 to 12 atoms): 8 to 30 s each on 16 vCPUs (AMD EPYC, Intel Xeon).", "melt, quench and vibrations of the glass with PET-MAD, 6 runs (99 atoms): 2,020 to 2,360 s each on 4 vCPUs (AMD EPYC).", "r²SCAN relaxation of the glass in our DFT code, 6 runs (99 atoms): 101 to 805 s each on 16 vCPUs (AMD EPYC, Intel Xeon).", "levels of the glass in our DFT code, once with HSE06 and twice with dielectric-dependent PBE0, 6 runs (99 atoms): 215 to 1,195 s each on 16 vCPUs (AMD EPYC, Intel Xeon).", "melt and quench of the film with PET-MAD, 16 runs (122 atoms): 1,054 to 2,323 s each on 4 vCPUs (AMD EPYC, Intel Xeon).", "relaxation of the sheet on the film with PET-MAD and D3, 16 runs (158 atoms): 390 to 633 s each on 4 vCPUs (AMD EPYC, Intel Xeon).", "r²SCAN+rVV10 relaxation of the stack in our DFT code, 16 runs (158 atoms): 59 to 191 s each on 16 vCPUs (AMD EPYC, Intel Xeon)."]}